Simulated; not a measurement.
{"material": "amorphous Ta₀.₇Si₀.₃O₂.₃₅ on 4H-SiC", "family": "amorphous insulators on GaN and silicon carbide", "design": {"channel": "4H-SiC", "host": "Ta", "guest": "Si", "share": 0.3, "nitrogen": 0}, "what": "one cell of amorphous Ta₀.₇Si₀.₃O₂.₃₅", "formula": "Ta22O73Si9", "method": "Quenched from the melt with the learned potential PET-MAD, which also gave the vibrations, and relaxed with its cell in r²SCAN (our DFT code). The gap with vibrations is from one snapshot, so its difference from the gap at rest is noisy. A gap is at Γ. It passes over one filled level for every 20 anions, and up to as many empty ones that are spread over fewer than ten atoms. The optical permittivity is from r²SCAN in VASP.", "check_against_measurements": {"summary": "Barriers for holes were compared with 18 photoemission values from three groups, mostly of simple oxides on GaN. A change of insulator within one group's values was 0.63 eV off, against 1.03 eV for predicting no change, but among the metal oxides alone it was hardly better than predicting no change. Barriers for electrons failed the same check (1.6 eV off, no better than no change), and oxynitrides, the interface's own dipole and the other properties are unchecked.", "properties": {"barrier for holes": {"bar": "missed, with an error in a change of 0.63 eV, where 0.5 was allowed and predicting no change gives 1.03", "least_change_taken_as_resolved": "0.65 eV"}}, "failed": {"barrier for electrons": "an error in a change of 1.63 eV, against a bar of 0.50 and 1.60 for predicting no change"}}, "known_limit": "Against 12 measured cases on GaN and SiC, ten of this method's conduction edges were within about 0.8 eV, as often high as low. MgO's was about 3 eV too low, and that of an oxide of Al and Ti 1.5 eV too high. So a change in the barrier for electrons between insulators was no better than predicting none.", "caveats": ["By our own rule, a cell is partly crystallised if its cations' strongest Bragg peak is over half a perfect crystal's. Glassy ones have 0.15 to 0.4 of it, and some lie between.", "The hybrid's gaps of these glasses can miss those of real films by about 2 eV either way. Silica's is 9.9 eV against a measured 8.9 (Afanas'ev and Stesmans, 2000), and MgO's barriers on GaN are 2.3 eV for holes and 0.1 for electrons, against a measured 1.2 and 2.8 (Supardan and colleagues, 2019)."], "quench_ps": 13.8, "partly_crystallised": false, "density_g_cm3": 5.328, "optical_permittivity_zz": 3.201, "gap_ev": {"r2scan": 4.211, "hse06": 5.312, "dielectric_dependent_pbe0": 6.682, "dielectric_dependent_pbe0_with_vibrations": 6.184}, "cations": {"Si": {"anions_around": 4.0, "median_bond_angstrom": 1.623}, "Ta": {"anions_around": 5.5, "median_bond_angstrom": 1.94}}, "largest_force_left_ev_angstrom": 0.025, "structure_from_learned_potential": {"lattice_angstrom": [[11.896, 0.0, 0.0], [0.0, 11.896, 0.0], [0.0, 0.0, 11.896]], "sites_fractional": [["O", 0.5261, 0.9084, 0.5609], ["Ta", 0.1882, 0.6227, 0.9978], ["Ta", 0.3134, 0.3102, 0.2544], ["Ta", 0.0551, 0.9756, 0.3667], ["O", 0.094, 0.0896, 0.2469], ["O", 0.9876, 0.1736, 0.6745], ["O", 0.1558, 0.2681, 0.5723], ["Ta", 0.4431, 0.7841, 0.6469], ["Si", 0.3171, 0.0419, 0.6516], ["O", 0.3573, 0.694, 0.5556], ["O", 0.1379, 0.6202, 0.1513], ["O", 0.5784, 0.7583, 0.3905], ["Ta", 0.6943, 0.2247, 0.8485], ["Ta", 0.2136, 0.3864, 0.6552], ["O", 0.6622, 0.0764, 0.9032], ["O", 0.308, 0.1793, 0.3407], ["O", 0.4681, 0.278, 0.2017], ["O", 0.9113, 0.2576, 0.1868], ["Ta", 0.1992, 0.2978, 0.9505], ["O", 0.3291, 0.6791, 0.9822], ["Ta", 0.757, 0.2326, 0.1077], ["Si", 0.9211, 0.7433, 0.4642], ["O", 0.2884, 0.4747, 0.5433], ["O", 0.5094, 0.9269, 0.8701], ["O", 0.1153, 0.5135, 0.6764], ["O", 0.7776, 0.1707, 0.7256], ["O", 0.4618, 0.0797, 0.0435], ["O", 0.0887, 0.027, 0.0359], ["O", 0.3599, 0.0869, 0.5299], ["Ta", 0.3959, 0.834, 0.929], ["O", 0.781, 0.637, 0.1478], ["O", 0.4759, 0.8515, 0.0602], ["Ta", 0.656, 0.6307, 0.4946], ["O", 0.5512, 0.2445, 0.7785], ["O", 0.8669, 0.3571, 0.6348], ["O", 0.7969, 0.3724, 0.358], ["O", 0.6078, 0.273, 0.0065], ["Ta", 0.0008, 0.6195, 0.7098], ["O", 0.7891, 0.7273, 0.4919], ["O", 0.8714, 0.5426, 0.7435], ["O", 0.3612, 0.3377, 0.6979], ["O", 0.4302, 0.985, 0.3463], ["Ta", 0.7975, 0.4946, 0.2454], ["O", 0.9568, 0.4766, 0.2363], ["O", 0.6894, 0.9822, 0.3785], ["O", 0.9565, 0.7667, 0.7591], ["Si", 0.3259, 0.056, 0.4018], ["O", 0.1642, 0.3405, 0.8018], ["O", 0.9889, 0.6718, 0.5628], ["Si", 0.7822, 0.4481, 0.6923], ["O", 0.3792, 0.2784, 0.9066], ["O", 0.7197, 0.3847, 0.7927], ["Ta", 0.0124, 0.1373, 0.1246], ["O", 0.5085, 0.559, 0.4547], ["O", 0.0788, 0.9443, 0.8442], ["O", 0.0854, 0.6428, 0.8631], ["O", 0.3789, 0.1184, 0.7446], ["O", 0.2025, 0.1421, 0.8958], ["O", 0.71, 0.5679, 0.3522], ["Ta", 0.4611, 0.2297, 0.0505], ["O", 0.215, 0.9803, 0.4004], ["O", 0.0714, 0.2569, 0.0305], ["O", 0.6647, 0.0868, 0.1175], ["O", 0.9042, 0.059, 0.3253], ["O", 0.353, 0.4433, 0.326], ["Ta", 0.8701, 0.2342, 0.3652], ["Ta", 0.1184, 0.6773, 0.2964], ["Ta", 0.5557, 0.9073, 0.411], ["Ta", 0.7655, 0.0108, 0.2373], ["O", 0.2699, 0.6766, 0.3512], ["O", 0.5807, 0.706, 0.6171], ["Si", 0.0948, 0.1448, 0.5972], ["O", 0.1035, 0.8358, 0.2865], ["O", 0.9624, 0.6811, 0.3498], ["Si", 0.1655, 0.0161, 0.9245], ["O", 0.1327, 0.7798, 0.007], ["Si", 0.8659, 0.2209, 0.637], ["O", 0.7126, 0.5159, 0.5952], ["O", 0.1828, 0.0655, 0.6612], ["O", 0.7298, 0.3897, 0.1483], ["Si", 0.0595, 0.4189, 0.3101], ["O", 0.8155, 0.2456, 0.9628], ["O", 0.862, 0.8745, 0.2127], ["Ta", 0.7824, 0.7887, 0.1056], ["O", 0.8325, 0.1846, 0.5105], ["O", 0.8658, 0.074, 0.1035], ["O", 0.2774, 0.9377, 0.9324], ["O", 0.6975, 0.8408, 0.9758], ["O", 0.4203, 0.7386, 0.7954], ["O", 0.1591, 0.3544, 0.24], ["Ta", 0.5976, 0.9635, 0.0058], ["O", 0.1177, 0.5243, 0.3726], ["O", 0.7403, 0.1781, 0.2748], ["O", 0.2965, 0.2753, 0.091], ["Ta", 0.3549, 0.5687, 0.4391], ["Ta", 0.0218, 0.8068, 0.8997], ["Si", 0.4182, 0.2429, 0.7767], ["O", 0.9042, 0.7984, 0.0002], ["O", 0.0517, 0.0897, 0.4832], ["O", 0.9674, 0.8719, 0.4591], ["O", 0.6632, 0.8917, 0.169], ["O", 0.2022, 0.4633, 0.9829], ["O", 0.008, 0.3166, 0.3855], ["O", 0.3392, 0.9107, 0.6707]]}, "structure_after_r2scan": {"lattice_angstrom": [[12.036, 0.098, -0.008], [0.098, 11.521, 0.257], [-0.008, 0.257, 12.148]], "sites_fractional": [["O", 0.5406, 0.9108, 0.5686], ["Ta", 0.1737, 0.6258, 0.0007], ["Ta", 0.317, 0.3217, 0.2554], ["Ta", 0.0735, 0.9798, 0.3668], ["O", 0.1141, 0.0957, 0.249], ["O", 0.9813, 0.1471, 0.6718], ["O", 0.1473, 0.2683, 0.589], ["Ta", 0.4618, 0.778, 0.6532], ["Si", 0.3178, 0.0396, 0.6574], ["O", 0.3732, 0.6874, 0.5676], ["O", 0.1545, 0.6216, 0.1603], ["O", 0.5724, 0.7628, 0.3938], ["Ta", 0.6909, 0.228, 0.8444], ["Ta", 0.2118, 0.3881, 0.6637], ["O", 0.6653, 0.0737, 0.9084], ["O", 0.3139, 0.1898, 0.3495], ["O", 0.4682, 0.2885, 0.1985], ["O", 0.9071, 0.2637, 0.1784], ["Ta", 0.1972, 0.2955, 0.9602], ["O", 0.3101, 0.6784, 0.9665], ["Ta", 0.7575, 0.2363, 0.102], ["Si", 0.9221, 0.7481, 0.4552], ["O", 0.2864, 0.468, 0.5394], ["O", 0.4917, 0.9519, 0.8779], ["O", 0.128, 0.5288, 0.6798], ["O", 0.7717, 0.1651, 0.7253], ["O", 0.4591, 0.0803, 0.0566], ["O", 0.0786, 0.0185, 0.0498], ["O", 0.3626, 0.0901, 0.5387], ["Ta", 0.3951, 0.8313, 0.9253], ["O", 0.7767, 0.6302, 0.1356], ["O", 0.4693, 0.835, 0.0541], ["Ta", 0.6612, 0.6291, 0.4852], ["O", 0.5452, 0.2407, 0.7819], ["O", 0.8739, 0.3456, 0.6332], ["O", 0.7984, 0.367, 0.3562], ["O", 0.6022, 0.2802, 0.9979], ["Ta", 0.0019, 0.6258, 0.7046], ["O", 0.79, 0.734, 0.4763], ["O", 0.8785, 0.5375, 0.7359], ["O", 0.3612, 0.3492, 0.7055], ["O", 0.443, 0.9988, 0.3588], ["Ta", 0.7961, 0.4908, 0.2428], ["O", 0.9551, 0.4805, 0.2341], ["O", 0.7038, 0.9742, 0.3718], ["O", 0.959, 0.7786, 0.7438], ["Si", 0.3343, 0.0626, 0.4124], ["O", 0.1675, 0.3395, 0.8089], ["O", 0.9843, 0.6714, 0.5572], ["Si", 0.7925, 0.4445, 0.6826], ["O", 0.3752, 0.2768, 0.9105], ["O", 0.7185, 0.3861, 0.7784], ["Ta", 0.0096, 0.133, 0.1384], ["O", 0.5169, 0.5516, 0.4603], ["O", 0.0697, 0.9544, 0.853], ["O", 0.0752, 0.6479, 0.8616], ["O", 0.3652, 0.123, 0.7488], ["O", 0.2007, 0.1366, 0.9134], ["O", 0.7114, 0.5721, 0.3434], ["Ta", 0.4614, 0.2368, 0.0532], ["O", 0.2296, 0.979, 0.4089], ["O", 0.0722, 0.2522, 0.0418], ["O", 0.6606, 0.0946, 0.1181], ["O", 0.923, 0.0599, 0.3017], ["O", 0.3556, 0.4533, 0.3271], ["Ta", 0.8712, 0.2222, 0.3636], ["Ta", 0.1241, 0.6751, 0.3003], ["Ta", 0.5674, 0.9154, 0.4203], ["Ta", 0.7641, 0.005, 0.2253], ["O", 0.2679, 0.6783, 0.3679], ["O", 0.5942, 0.6975, 0.6141], ["Si", 0.0929, 0.1371, 0.5992], ["O", 0.1134, 0.8418, 0.2882], ["O", 0.9676, 0.6872, 0.3456], ["Si", 0.1562, 0.0087, 0.9413], ["O", 0.1009, 0.777, 0.012], ["Si", 0.8631, 0.2053, 0.6352], ["O", 0.7287, 0.5118, 0.5805], ["O", 0.183, 0.0507, 0.6585], ["O", 0.723, 0.3919, 0.1478], ["Si", 0.0581, 0.4166, 0.3054], ["O", 0.8068, 0.2529, 0.956], ["O", 0.8564, 0.867, 0.1949], ["Ta", 0.7728, 0.7854, 0.0912], ["O", 0.8322, 0.1733, 0.5093], ["O", 0.8597, 0.0784, 0.1008], ["O", 0.2641, 0.9221, 0.9432], ["O", 0.675, 0.835, 0.9722], ["O", 0.4527, 0.7366, 0.8035], ["O", 0.1616, 0.3606, 0.2377], ["Ta", 0.5865, 0.9688, 0.0061], ["O", 0.1112, 0.5185, 0.3743], ["O", 0.7464, 0.1737, 0.2709], ["O", 0.2992, 0.2867, 0.093], ["Ta", 0.3627, 0.569, 0.4491], ["Ta", 0.0065, 0.8099, 0.8905], ["Si", 0.4131, 0.2449, 0.7836], ["O", 0.8808, 0.802, 0.9762], ["O", 0.0589, 0.0948, 0.4802], ["O", 0.9716, 0.8785, 0.4523], ["O", 0.6575, 0.8926, 0.1614], ["O", 0.1807, 0.4632, 0.9859], ["O", 0.0066, 0.3058, 0.375], ["O", 0.3527, 0.9058, 0.681]]}, "run_times": ["r²SCAN and HSE06 on the channel's crystal in our DFT code (8 atoms): 8 s on 16 vCPUs (Intel Xeon).", "melt, quench and vibrations of the glass with PET-MAD, 6 runs (104 atoms): 1,249 to 1,874 s each on 4 vCPUs (AMD EPYC, Intel Xeon).", "r²SCAN relaxation of the glass in our DFT code, 6 runs (104 atoms): 142 to 403 s each on 16 vCPUs (AMD EPYC, Intel Xeon).", "levels of the glass in our DFT code, once with HSE06 and twice with dielectric-dependent PBE0, 6 runs (104 atoms): 232 to 567 s each on 16 vCPUs (AMD EPYC, Intel Xeon).", "melt and quench of the insulator on the channel with PET-MAD, 10 runs (277 atoms): 1,370 to 3,305 s each on 16 vCPUs (AMD EPYC).", "r²SCAN relaxation of the stack in our DFT code, 10 runs (373 atoms): 238 to 424 s each on 16 vCPUs (AMD EPYC, Intel Xeon)."]}